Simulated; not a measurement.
{"formula": "SrPd2As2", "space_group": "I4/mmm", "property": "phonon-limited electrical resistivity", "method": {"name": "Harmonic phonons and their coupling to the electrons by linear response in r²SCAN, without spin–orbit coupling, and then the Boltzmann equation, whose result our own script scales to the converged plasma energy", "program": "dft", "known_error": "In our tests it gave 0.35 to 1.6 times the measured resistivities of 37 compounds, and typically 0.85 times."}, "notes": ["The mesh of phonons stands for a supercell 12 Å wide. The electrons' smearing of 0.4 eV, with which the phonons were calculated, can hide a weak charge-density wave. For the sums over the Fermi surface, the phonons and their coupling were interpolated onto a much denser mesh.", "The resistivity that is given without an axis is the inverse of the conductivity's mean over directions, the mean free path is a mean too, and the plasma energy a root mean square.", "In our tests on 20 superconductors, λ in r²SCAN was typically 1.5 times the value inferred from experiment."], "structure": {"cell": {"a": 4.395, "c": 10.291}, "sites": [["Sr", "2a", 0, 0, 0], ["Pd", "4d", 0, 0.5, 0.25], ["As", "4e", 0, 0, 0.3766]], "relaxed_in": "r²SCAN", "starting_structure": "a calculated one from the Materials Project"}, "values": {"resistivity_300K_microohm_cm": 30, "resistivity_by_axis_300K_microohm_cm": {"a": 42, "c": 19}, "resistivity_rise_300K_percent_per_K": 0.34, "resistivity_77K_microohm_cm": 6.4, "resistivity_of_8nm_wire_along_best_of_three_axes_300K_microohm_cm": 31, "current_weighted_mean_free_path_300K_nm": 5.4, "drude_lifetime_300K_fs": 7.0, "electronic_thermal_conductivity_by_wiedemann_franz_300K_W_per_m_K": 24, "plasma_energy_eV": 4.8, "plasma_energy_by_axis_eV": {"a": 4.4, "c": 5.6}, "root_mean_square_fermi_speed_1e6_m_per_s": 0.7, "states_of_both_spins_at_fermi_level_per_eV_per_atom": 0.36, "electron_phonon_coupling_lambda": 0.63, "transport_electron_phonon_coupling": 0.62, "phonon_energy_below_which_half_of_the_transport_coupling_lies_meV": 7.0, "phonon_energy_below_which_half_of_the_resistivity_at_77K_lies_meV": 6.3}, "measured": ["Measured: electron–phonon coupling constant 0.443 (by McMillan's formula, inverted McMillan formula from Tc and the Debye temperature).", "Measured: resistivity 20 μΩ cm (in the basal plane, 300 K, four-probe ac)."], "ground_state": {"method": "r²SCAN", "program": "dft", "energy_above_hull_meV_per_atom": 1, "magnetic_order": "none"}, "notes_on_the_results": {"notes": ["In μΩ cm, the resistivity is 1207 times the transport coupling, λ_tr, over the square of the plasma energy in eV, times 0.98 for how fully 300 K excites the phonons, and times 0.95 for the rest: the current favours the states that scatter least, and the bands change within kT of the Fermi level. The rise with temperature and the value at 77 K are by Ziman's formula, which at 77 K lay 10 to 80% above the full Boltzmann equation in our tests.", "The wire is a square one along c, the best of three directions at right angles, whose walls scatter every electron diffusely. Wires in other directions may differ: in our two tests on cubic metals, they gave up to 7% more in NiAl, and about twice as much in ReO₃.", "The mean free path isn't scaled to the converged plasma energy, and its convergence with the mesh for the Fermi surface wasn't checked. With an eighth of the points on the mesh for the Fermi surface, the resistivity comes out 3% higher, and changes by up to 4% along single directions, and the wire's differs by 9%. The full mesh's density of states is within 3% of the converged one. The phonons' own mesh wasn't refined. At q = (0.5, 0, 0.5) in the reciprocal axes of the cell that is given, where a distortion would double the primitive cell, the phonons are merely interpolated, so an instability there could be missed."]}, "run_times": {"this_property": ["r²SCAN single point, 2 runs (5 atoms): 8 s (128 k-points) and 11 s (864 k-points) on 4 vCPUs (AMD EPYC).", "r²SCAN relaxation (5 atoms, 400 k-points, 2 steps): 11 s on 4 vCPUs (AMD EPYC).", "r²SCAN DFPT electron–phonon coupling with its ground state, Boltzmann resistivity and Eliashberg equations (5 atoms, 432 k-points, 16-point q-mesh, 8,192-point fine k- and q-mesh): 19 min on 60 vCPUs (AMD EPYC).", "Together these used 19 vCPU-hours."]}}